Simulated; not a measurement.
{"material": "amorphous SiO₂/largely crystalline HfO₂ with an oxide layer of 50% Sm and 50% Ti", "family": "dipole layers between amorphous silica and largely crystalline hafnia", "design": {"dopant": "Ti", "codopant": "Sm", "share": 50}, "added_cations_1e14_per_cm2": {"Sm": 3.63, "Ti": 3.63}, "method": "Learned potentials made this structure. NEP89 quenched the two films, and PET-MAD relaxed them, and then, with every mass set to 25 u, melted the middle of the stack at 5000 K, held it at 3200 K for 4.5 ps, cooled it to 1400 K in 9 ps and then to 100 K, and relaxed it. r²SCAN in our DFT code at 500 eV (PAW, Γ point, dipole correction) then relaxed it for up to 12 steps, towards 0.12 eV/Å. Atoms tagged 0 stayed where the potentials put them, and those tagged 2 moved as one body. The undoped stacks' and crystalline oxides' values were calculated beforehand in our DFT code, with the same PAW files. A threshold shift is the vacuum step of a blank, which is the same stack with a layer of HfO₂, less this stack's. The learned potential is poor for open 4f shells, so it melted Y in place of Sm, and only the DFT relaxation tells the two apart. There Sm is trivalent, with its 4f electrons held in the core, so their levels are left out of the gap.", "check_against_measurements": "This method missed its check: for six elements, differences between mean shifts were 0.32 V off, where 0.25 was allowed and predicting no change gives 0.44. That supports a large change's direction, and not its size. The other quantities are unchecked. No measured shift was compared for Sm. Measured with Ti alone, in other stacks: about +0.25 V for 1 nm of its oxide (Maeng et al., Applied Physics Letters 96, 082905, 2010).", "limits": "There is no silicon channel, gate metal or fixed charge, and the layer was put at the interface by hand. The potentials have no explicit long-range electrostatics. PET-MAD's energies favour large dipoles more than r²SCAN's do, so it probably exaggerates differences between layers. The slab's free faces can set its gap. The melt's height is fixed by an assumed volume for each oxide, which the added thickness mostly repeats.", "note": "This is one small glass. Its step scatters from glass to glass by 0.6 to 1.2 V, depending on the layer, so only the mean of many is a prediction. A state's shares are as our DFT code divides it among the atoms, and another division would give other shares.", "caution": "Some of these results are doubtful; see the notes after them.", "zero_of_the_shifts": "The blank only adds HfO₂ to HfO₂, which should shift nothing, yet its vacuum step lies 0.26 ± 0.05 V from that of the stack with no layer, for an unknown cause. So the zero of these shifts is unsure by about that much, and those from the blank were mostly more negative than the measured ones. This layer's mean shift is negative from the blank and positive from the stack with no layer, so the calculation doesn't show which way it moves a threshold.", "threshold_shift_of_all_cells_V": {"mean": -0.202, "standard_error": 0.065, "cells": 126, "mean_from_the_stack_with_no_layer": 0.062}, "r2SCAN": {"vacuum_step_hafnia_less_silica_eV": 0.097, "slab_gap_eV": 2.521, "highest_filled_state_shares": {"Si": 0.0, "O": 0.95, "Hf": 0.05, "Ti": 0.0, "Sm": 0.0}, "lowest_empty_state_shares": {"Si": 0.0, "O": 0.21, "Hf": 0.04, "Ti": 0.74, "Sm": 0.0}, "threshold_shift_V": -0.948, "largest_force_left_eV_per_angstrom": 0.045, "dopants": {"Sm": {"effective_coordination_number": 4.91, "oxygen_bond_angstrom": 2.306, "share_of_its_oxygens_on_Si": 0.33, "share_of_its_oxygens_on_Hf": 0.67}, "Ti": {"effective_coordination_number": 4.2, "oxygen_bond_angstrom": 1.844, "share_of_its_oxygens_on_Si": 0.25, "share_of_its_oxygens_on_Hf": 0.56}}, "Si_O_Si_bridges": 42, "oxygens_on_one_Si": 12, "O_O_bonds": 0}, "structure_from_the_learned_potentials": {"cell_angstrom": [10.5, 10.5, 29.0], "elements": "Si O Si O O O O O O Si O O O O Si Si O Si O Si O O O O Si O Si Si O O Si O O Si Si Si O O O Si O Si O O O Si Si Si Si O O O O O O O O O O O Si Si O O Si O O Si O O O O O O O Hf Hf O O Hf O O O Hf O O Hf O Hf O O Hf O Hf O O Hf Hf O O Hf O O Hf O O O O Hf Hf Hf O O O O O Hf O Hf O O O O O O O O Hf Hf O O O Hf Hf Hf O O O O O O Hf Hf O Ti O O O O Ti Sm O O O O O O O O Sm O Sm Ti Ti Sm O", "tags": "0001010000110101000111100111100111110110010100100001100100011101111000111121211111212121212121111122121121212222111221222221121112212212122212221111111111111111111111", "positions_angstrom": [[9.522, 5.212, 6.374], [1.116, 10.161, 7.585], [8.882, 2.516, 6.367], [1.81, 10.075, 11.828], [2.77, 6.05, 5.542], [7.28, 8.23, 15.405], [8.828, 3.955, 5.59], [6.67, 3.954, 8.94], [2.35, 8.626, 5.66], [1.227, 9.735, 5.995], [1.626, 7.937, 13.3], [8.611, 7.192, 10.193], [7.623, 1.512, 6.1], [4.285, 8.095, 10.2], [9.323, 7.994, 6.314], [3.408, 4.435, 9.091], [2.025, 3.406, 5.279], [4.542, 7.228, 8.825], [2.175, 1.933, 7.33], [2.921, 0.523, 11.124], [8.231, 3.238, 12.278], [0.779, 1.904, 9.443], [2.523, 2.08, 11.417], [5.944, 7.46, 8.006], [6.15, 8.318, 6.626], [4.468, 8.258, 13.065], [8.068, 7.382, 14.226], [9.95, 7.857, 9.449], [2.806, 0.318, 9.502], [8.635, 5.38, 7.742], [1.447, 2.0, 5.873], [8.544, 1.13, 10.564], [4.349, 0.341, 11.828], [7.574, 7.88, 11.236], [9.421, 4.172, 11.652], [1.391, 2.867, 10.604], [1.71, 0.561, 5.152], [4.239, 3.096, 9.408], [6.196, 6.968, 11.48], [3.375, 7.465, 6.11], [9.518, 6.581, 5.532], [7.598, 1.864, 11.654], [7.717, 8.217, 6.206], [4.37, 5.699, 9.361], [3.365, 7.484, 7.735], [2.111, 4.739, 6.256], [1.446, 9.584, 13.323], [8.258, 4.146, 8.717], [6.875, 0.624, 7.266], [3.033, 4.495, 7.551], [9.944, 7.774, 7.82], [7.077, 0.934, 12.855], [0.292, 3.283, 11.68], [5.924, 9.937, 6.719], [8.842, 2.826, 7.965], [9.804, 9.456, 9.809], [4.935, 7.755, 5.655], [0.576, 4.932, 6.754], [10.242, 9.147, 5.626], [0.76, 7.231, 10.1], [8.401, 10.241, 9.725], [5.783, 2.676, 9.35], [5.98, 1.523, 8.259], [7.269, 9.331, 10.522], [4.6, 7.458, 11.68], [9.026, 4.353, 10.096], [8.141, 8.06, 12.75], [1.67, 0.915, 8.482], [10.326, 1.927, 5.996], [8.086, 10.448, 8.112], [2.067, 4.307, 10.068], [3.732, 6.082, 11.995], [4.264, 5.947, 14.956], [8.616, 1.573, 15.414], [1.429, 4.645, 23.844], [2.904, 4.521, 16.624], [8.434, 6.09, 22.313], [6.128, 4.615, 16.618], [8.176, 0.917, 20.229], [10.19, 7.315, 19.725], [3.526, 2.797, 15.941], [3.766, 5.825, 17.95], [6.677, 2.254, 21.838], [1.127, 1.935, 18.227], [1.422, 2.201, 23.781], [7.087, 1.242, 17.803], [3.177, 3.497, 23.42], [1.418, 6.289, 20.167], [6.679, 3.504, 23.424], [5.033, 0.592, 14.887], [4.932, 9.895, 23.84], [3.43, 10.315, 19.222], [10.176, 7.497, 21.822], [3.265, 6.981, 19.604], [7.289, 9.227, 18.47], [1.999, 0.135, 17.537], [8.79, 0.094, 18.587], [5.974, 6.63, 16.042], [6.682, 10.224, 22.027], [8.434, 9.902, 23.838], [6.427, 2.022, 19.644], [3.182, 4.968, 22.028], [5.015, 2.952, 13.26], [6.548, 7.825, 19.684], [10.178, 10.223, 22.016], [7.372, 3.761, 18.988], [3.176, 2.247, 21.832], [4.625, 8.587, 19.597], [4.932, 0.838, 22.318], [10.182, 8.75, 23.406], [1.429, 0.835, 22.305], [10.17, 2.251, 21.826], [9.944, 9.942, 16.765], [1.741, 3.757, 17.982], [8.357, 6.699, 20.09], [8.43, 2.209, 23.79], [4.932, 6.086, 22.317], [1.785, 8.175, 16.112], [3.183, 8.749, 23.41], [6.692, 7.502, 21.831], [3.185, 7.495, 21.828], [3.184, 10.22, 22.02], [4.926, 4.647, 23.848], [1.837, 1.002, 19.887], [4.84, 3.144, 19.024], [1.431, 7.454, 23.776], [4.964, 0.725, 20.197], [3.297, 7.831, 14.734], [3.191, 0.879, 15.911], [8.441, 7.458, 23.788], [6.681, 4.974, 22.034], [7.015, 6.076, 14.253], [8.43, 0.842, 22.312], [1.431, 6.081, 22.309], [5.713, 4.813, 18.622], [4.924, 2.204, 23.794], [1.582, 5.476, 15.501], [4.937, 7.454, 23.786], [8.431, 4.652, 23.845], [10.18, 4.968, 22.024], [9.546, 7.063, 14.768], [6.687, 8.752, 23.416], [10.177, 3.498, 23.416], [1.432, 9.895, 23.831], [0.945, 8.911, 17.464], [0.05, 10.209, 13.83], [4.723, 8.286, 16.055], [6.453, 6.776, 17.991], [9.84, 5.522, 12.36], [5.291, 1.205, 13.167], [6.222, 10.039, 16.489], [9.703, 1.915, 18.122], [2.628, 9.999, 14.413], [10.146, 9.228, 19.256], [9.422, 4.805, 16.457], [4.39, 0.255, 17.469], [0.015, 7.132, 17.702], [2.203, 8.554, 18.915], [1.079, 1.659, 15.916], [5.32, 5.006, 13.211], [6.237, 2.261, 10.837], [8.089, 3.172, 16.908], [10.442, 6.137, 16.067], [10.126, 0.692, 15.361], [1.31, 6.27, 11.838], [5.121, 6.133, 20.183]]}, "structure_after_r2SCAN": {"cell_angstrom": [10.5, 10.5, 29.0], "elements": "Si O Si O O O O O O Si O O O O Si Si O Si O Si O O O O Si O Si Si O O Si O O Si Si Si O O O Si O Si O O O Si Si Si Si O O O O O O O O O O O Si Si O O Si O O Si O O O O O O O Hf Hf O O Hf O O O Hf O O Hf O Hf O O Hf O Hf O O Hf Hf O O Hf O O Hf O O O O Hf Hf Hf O O O O O Hf O Hf O O O O O O O O Hf Hf O O O Hf Hf Hf O O O O O O Hf Hf O Ti O O O O Ti Sm O O O O O O O O Sm O Sm Ti Ti Sm O", "tags": "0001010000110101000111100111100111110110010100100001100100011101111000111121211111212121212121111122121121212222111221222221121112212212122212221111111111111111111111", "positions_angstrom": [[9.522, 5.212, 6.374], [1.116, 10.161, 7.585], [8.882, 2.516, 6.367], [1.896, 9.979, 11.715], [2.77, 6.05, 5.542], [7.502, 8.179, 15.309], [8.828, 3.955, 5.59], [6.67, 3.954, 8.94], [2.35, 8.626, 5.66], [1.227, 9.735, 5.995], [1.761, 7.9, 13.244], [8.651, 7.181, 10.142], [7.623, 1.512, 6.1], [4.317, 8.07, 10.204], [9.323, 7.994, 6.314], [3.43, 4.418, 9.084], [2.025, 3.406, 5.279], [4.542, 7.228, 8.825], [2.175, 1.933, 7.33], [2.974, 0.476, 11.056], [8.246, 3.209, 12.279], [0.776, 1.887, 9.451], [2.515, 2.01, 11.426], [5.944, 7.46, 8.006], [6.15, 8.318, 6.626], [4.563, 8.217, 13.038], [8.3, 7.349, 14.134], [9.996, 7.848, 9.441], [2.855, 0.34, 9.432], [8.635, 5.38, 7.742], [1.447, 2.0, 5.873], [8.614, 1.142, 10.511], [4.432, 0.293, 11.666], [7.643, 7.884, 11.198], [9.419, 4.164, 11.654], [1.414, 2.834, 10.612], [1.71, 0.561, 5.152], [4.261, 3.085, 9.419], [6.287, 6.955, 11.421], [3.375, 7.465, 6.11], [9.518, 6.581, 5.532], [7.66, 1.823, 11.624], [7.717, 8.217, 6.206], [4.383, 5.688, 9.332], [3.365, 7.484, 7.735], [2.111, 4.739, 6.256], [1.584, 9.538, 13.246], [8.258, 4.146, 8.717], [6.875, 0.624, 7.266], [3.033, 4.495, 7.551], [9.944, 7.774, 7.82], [7.173, 0.844, 12.783], [0.332, 3.338, 11.674], [5.924, 9.937, 6.719], [8.842, 2.826, 7.965], [9.858, 9.45, 9.794], [4.935, 7.755, 5.655], [0.576, 4.932, 6.754], [10.242, 9.147, 5.626], [0.796, 7.183, 10.066], [8.455, 10.234, 9.706], [5.801, 2.668, 9.351], [5.98, 1.523, 8.259], [7.322, 9.335, 10.494], [4.682, 7.414, 11.669], [9.02, 4.324, 10.099], [8.264, 8.075, 12.678], [1.67, 0.915, 8.482], [10.326, 1.927, 5.996], [8.086, 10.448, 8.112], [2.098, 4.26, 10.055], [3.869, 6.011, 11.975], [4.541, 5.814, 14.854], [8.76, 1.498, 15.279], [1.648, 4.631, 23.7], [3.18, 4.54, 16.443], [8.653, 6.076, 22.17], [6.379, 4.597, 16.512], [8.41, 0.914, 20.104], [10.4, 7.274, 19.597], [3.704, 2.755, 15.847], [3.997, 5.8, 17.815], [6.896, 2.24, 21.694], [1.368, 2.005, 18.079], [1.641, 2.187, 23.638], [7.339, 1.244, 17.702], [3.397, 3.483, 23.277], [1.637, 6.278, 20.018], [6.898, 3.49, 23.281], [5.146, 0.516, 14.757], [5.151, 9.882, 23.697], [3.645, 10.317, 19.1], [10.395, 7.483, 21.68], [3.484, 6.974, 19.481], [7.538, 9.222, 18.394], [2.161, 0.156, 17.42], [9.027, 0.091, 18.486], [6.187, 6.616, 15.937], [6.901, 10.21, 21.884], [8.654, 9.888, 23.695], [6.662, 2.02, 19.529], [3.401, 4.954, 21.885], [5.077, 2.815, 13.202], [6.761, 7.825, 19.57], [10.397, 10.209, 21.873], [7.61, 3.768, 18.903], [3.396, 2.233, 21.689], [4.841, 8.578, 19.463], [5.151, 0.824, 22.175], [10.401, 8.737, 23.263], [1.649, 0.821, 22.162], [10.39, 2.237, 21.683], [10.124, 9.934, 16.654], [1.883, 3.86, 17.709], [8.569, 6.665, 19.943], [8.649, 2.195, 23.646], [5.151, 6.072, 22.174], [1.951, 8.237, 16.006], [3.402, 8.735, 23.267], [6.911, 7.488, 21.688], [3.404, 7.481, 21.684], [3.403, 10.206, 21.876], [5.145, 4.634, 23.705], [2.068, 1.038, 19.729], [5.071, 3.143, 18.892], [1.65, 7.44, 23.633], [5.194, 0.716, 20.045], [3.398, 7.615, 14.686], [3.339, 0.837, 15.78], [8.66, 7.444, 23.645], [6.9, 4.961, 21.891], [7.307, 6.016, 14.172], [8.649, 0.828, 22.168], [1.65, 6.068, 22.166], [5.955, 4.805, 18.518], [5.144, 2.19, 23.651], [2.003, 5.723, 15.258], [5.156, 7.441, 23.643], [8.65, 4.638, 23.702], [10.4, 4.955, 21.881], [9.81, 7.137, 14.641], [6.906, 8.738, 23.273], [10.396, 3.484, 23.273], [1.652, 9.882, 23.688], [1.14, 8.952, 17.393], [0.166, 10.151, 13.707], [4.87, 8.186, 15.913], [6.658, 6.784, 17.865], [9.765, 5.521, 12.367], [5.366, 1.089, 13.058], [6.477, 10.05, 16.343], [9.961, 1.914, 18.021], [2.754, 10.015, 14.28], [10.374, 9.195, 19.125], [9.858, 4.804, 16.183], [4.563, 0.229, 17.333], [0.241, 7.12, 17.568], [2.424, 8.554, 18.79], [1.24, 1.639, 15.762], [5.608, 4.891, 13.071], [6.3, 2.254, 10.82], [8.356, 3.224, 16.76], [10.771, 6.23, 15.911], [10.296, 0.649, 15.239], [1.362, 6.17, 11.857], [5.339, 6.127, 20.047]]}, "notes_on_the_results": {"known_limit": "Where our DFT code holds a lanthanide's 4f shell in the core, it uses pslibrary's PAW files with an added f projector. That projector was set by agreement with VASP, so a repeat in VASP isn't wholly independent. "}, "run_times": ["melt and quench of 2 cells with the learned potential PET-MAD, 64 runs (166 atoms): 2,433 to 7,972 s each on 4 vCPUs (AMD EPYC, Intel Xeon).", "r²SCAN relaxation in our DFT code, 128 runs (166 atoms): 126 to 1,040 s each on 16 vCPUs (AMD EPYC, Intel Xeon).", "HSE06 single point in our DFT code, 4 runs (166 atoms): 474 to 921 s each on 16 vCPUs (AMD EPYC)."]}